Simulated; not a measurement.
{"formula": "YScO3", "space_group": "P6_3/mmc", "property": "effective masses", "method": {"name": "r²SCAN without spin–orbit coupling or phonons, as the bare bands' conductivity masses, averaged over each edge's carriers at 300 K", "program": "The DFT code and BoltzTraP2 26.3.1", "known_error": "In our tests against HSE06 with spin–orbit coupling, r²SCAN's mean masses were 8% off for the electrons of 12 semiconductors and 13% off for the holes of nine, which were mostly too light."}, "notes": ["A carrier's mass is the harmonic mean over directions.", "The distance to the next band is the least at one k-point, among the states within 0.1 eV of the edge.", "Values are capped at 50 mₑ. A heavier mass is only rough, and the interpolation's noise can make it far too light.", "The remaining notes are on the crystal's structure and ground state.", "The gap in r²SCAN is typically 20 to 30% too narrow, by our tests."], "caution": "The crystal's structure or ground state is in some doubt; see the notes after the results.", "values": {"electron_mass_mₑ": 0.92, "electron_masses_by_direction_mₑ": {"in the ab plane": 0.62, "along c": "over 50"}, "electron_density_of_states_mass_mₑ": 4.1, "effective_density_of_conduction_states_at_300_K_per_cm3": 2.1e+20, "conduction_bottom_at": "K", "distance_to_the_next_conduction_band_eV": 0.0, "hole_mass_mₑ": 1.5, "hole_masses_by_direction_mₑ": {"in the ab plane": 1.7, "along c": 1.1}, "hole_density_of_states_mass_mₑ": 2.6, "effective_density_of_valence_states_at_300_K_per_cm3": 1e+20, "valence_top_at": "K", "distance_to_the_next_valence_band_eV": 0.26}, "structure": {"cell": {"a": 3.566, "c": 12.27}, "sites": [["Y", "2a", 0, 0, 0], ["Sc", "2c", "1/3", "2/3", 0.25], ["O", "2b", 0, 0, 0.25], ["O", "4f", "1/3", "2/3", 0.0825]], "relaxed_in": "r²SCAN", "starting_structure": "a calculated one from the Materials Project"}, "ground_state": {"method": "r²SCAN", "program": "dft", "energy_above_hull_meV_per_atom": 37, "magnetic_order": "none"}, "notes_on_the_results": {"notes": ["Electrons, whose edge lies at K: 0.62 mₑ in the ab plane and 230 along c, with a harmonic mean of 0.92. Their density-of-states mass, with all bands and valleys, is 4.12 mₑ. Two bands meet at the edge.", "The remaining notes are on the crystal's structure and ground state.", "Another structure of this formula, one from the Materials Project in space group Pnma, lies 21 meV per atom below the crystal."]}, "run_times": {"this_property": ["r²SCAN single point with band energies, 2 runs (10 atoms, 98 k-points): 6 s (bands at 57 k-points) and 7 s (bands at 49 k-points) on 4 vCPUs (AMD EPYC).", "r²SCAN single point with band energies, 4 runs (10 atoms, 98 k-points): from 6 s (bands at 246 k-points) to 8 s (bands at 320 k-points) on 16 vCPUs (AMD EPYC), summing to 27 s.", "BoltzTraP2, band interpolation and Boltzmann transport (10 atoms, 5 bands, 566 irreducible k-points): 55 s on 4 vCPUs (AMD EPYC).", "Together these used 12 vCPU-minutes."]}}